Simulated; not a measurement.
{"material": "amorphous SiO₂/largely crystalline HfO₂ with an oxide layer of 75% Sr and 25% Y", "family": "dipole layers between amorphous silica and largely crystalline hafnia", "design": {"dopant": "Y", "codopant": "Sr", "share": 75}, "added_cations_1e14_per_cm2": {"Sr": 5.44, "Y": 1.81}, "method": "Learned potentials made this structure. NEP89 quenched the two films, and PET-MAD relaxed them, and then, with every mass set to 25 u, melted the middle of the stack at 5000 K, held it at 3200 K for 4.5 ps, cooled it to 1400 K in 9 ps and then to 100 K, and relaxed it. r²SCAN at 500 eV (PAW, Γ point, dipole correction) then relaxed it for up to 12 steps, towards 0.12 eV/Å. Atoms tagged 0 stayed where the potentials put them, and those tagged 2 moved as one body. The undoped stacks' and crystalline oxides' values were calculated beforehand in the DFT code, with the same PAW files. A threshold shift is the vacuum step of a blank, which is the same stack with a layer of HfO₂, less this stack's.", "check_against_measurements": "This method missed its check: for six elements, differences between mean shifts were 0.32 V off, where 0.25 was allowed and predicting no change gives 0.44. That supports a large change's direction, and not its size. The other quantities are unchecked. Measured with Sr alone, in other stacks: the most negative of five caps of unknown dose (Kirsch et al., Applied Physics Letters, 2008), whose shifts were 0.25 to 0.6 V in size (Sivasubramani et al., VLSI Symposium 2007). Measured with Y alone, in other stacks: −0.14 V for 0.1 nm of its oxide, and −0.22 V for 0.7 nm (Zheng et al., IEEE Transactions on Electron Devices, 2022).", "limits": "There is no silicon channel, gate metal or fixed charge, and the layer was put at the interface by hand. The potentials have no explicit long-range electrostatics. PET-MAD's energies favour large dipoles more than r²SCAN's do, so it probably exaggerates differences between layers. The slab's free faces can set its gap. The melt's height is fixed by an assumed volume for each oxide, which the added thickness mostly repeats.", "note": "This is one small glass. Its step scatters from glass to glass by 0.6 to 1.2 V, depending on the layer, so only the mean of many is a prediction. A state's shares are as the DFT code divides it among the atoms, and another division would give other shares.", "zero_of_the_shifts": "The blank only adds HfO₂ to HfO₂, which should shift nothing, yet its vacuum step lies 0.26 ± 0.05 V from that of the stack with no layer, for an unknown cause. So the zero of these shifts is unsure by about that much, and those from the blank were mostly more negative than the measured ones.", "threshold_shift_of_all_cells_V": {"mean": -1.021, "standard_error": 0.069, "cells": 126, "mean_from_the_stack_with_no_layer": -0.76}, "r2SCAN": {"vacuum_step_hafnia_less_silica_eV": -0.934, "slab_gap_eV": 4.191, "highest_filled_state_shares": {"O": 0.95, "Si": 0.0, "Hf": 0.05, "Sr": 0.0, "Y": 0.0}, "lowest_empty_state_shares": {"O": 0.4, "Si": 0.0, "Hf": 0.59, "Sr": 0.0, "Y": 0.01}, "threshold_shift_V": -0.683, "largest_force_left_eV_per_angstrom": 0.05, "dopants": {"Sr": {"effective_coordination_number": 4.96, "oxygen_bond_angstrom": 2.541, "share_of_its_oxygens_on_Si": 0.65, "share_of_its_oxygens_on_Hf": 0.5}, "Y": {"effective_coordination_number": 4.86, "oxygen_bond_angstrom": 2.241, "share_of_its_oxygens_on_Si": 0.3, "share_of_its_oxygens_on_Hf": 0.8}}, "Si_O_Si_bridges": 41, "oxygens_on_one_Si": 14, "O_O_bonds": 0}, "structure_from_the_learned_potentials": {"cell_angstrom": [10.5, 10.5, 29.0], "elements": "O O O O Si O Si O O O O O Si O O Si Si Si O Si Si O O O Si O Si O O Si O O O Si O O O O O Si Si O O Si O O O O O Si Si O O O O O O Si Si O Si O O O Si Si O O Si O O Si O O Hf Hf O O O O O O O O O Hf Hf O Hf O Hf Hf Hf Hf O O Hf O Hf O O O O O O O O Hf Hf O Hf Hf Hf O O O Hf O O O O O O Hf O Hf O O O O O O Hf Hf O O O Hf O O O O Hf Hf Sr Y O O Sr Sr Sr Y O O O O Sr Sr O O O", "tags": "10110000110111101011100100001110110111110001000101110100000011100101001011211212112221121211122221221211121222221122222121121111121221211112221211111111111111111", "positions_angstrom": [[4.182, 8.592, 9.624], [8.443, 6.073, 7.712], [7.101, 6.525, 15.552], [5.353, 10.002, 11.74], [9.724, 2.888, 8.194], [2.887, 0.908, 7.898], [4.263, 3.494, 6.866], [10.034, 6.24, 5.702], [0.811, 9.061, 10.022], [0.371, 0.65, 11.614], [4.219, 4.968, 6.199], [8.928, 6.202, 10.345], [3.515, 1.825, 9.134], [5.72, 6.45, 9.887], [2.347, 6.08, 13.236], [7.697, 0.242, 5.724], [2.771, 2.694, 12.047], [8.454, 5.959, 6.079], [7.215, 1.472, 11.105], [3.595, 5.744, 12.18], [7.433, 8.077, 16.08], [3.634, 6.554, 8.061], [2.22, 6.694, 5.897], [1.192, 3.044, 12.432], [1.938, 1.7, 6.812], [7.77, 4.581, 5.489], [6.352, 8.117, 5.983], [4.83, 7.526, 5.839], [7.684, 3.949, 9.774], [6.946, 10.358, 11.286], [9.302, 2.925, 11.702], [3.028, 2.708, 6.11], [8.924, 8.818, 8.874], [8.608, 5.246, 9.136], [8.655, 2.882, 7.006], [9.172, 1.877, 9.339], [0.587, 4.949, 14.961], [4.922, 6.346, 12.809], [2.672, 2.294, 10.446], [8.255, 2.567, 10.501], [7.491, 9.409, 8.366], [9.236, 10.458, 5.28], [0.541, 7.594, 7.797], [1.357, 9.882, 11.298], [6.641, 9.567, 5.251], [3.904, 3.24, 8.458], [10.012, 4.357, 8.828], [6.782, 9.749, 9.767], [6.643, 8.289, 7.566], [4.274, 6.939, 9.527], [10.408, 1.988, 12.517], [2.905, 10.287, 11.058], [7.672, 0.173, 7.358], [7.375, 3.244, 15.94], [0.144, 10.117, 7.565], [0.609, 8.67, 5.396], [5.844, 3.1, 6.695], [0.024, 8.908, 8.645], [0.727, 7.261, 6.197], [7.322, 1.73, 5.171], [0.889, 6.287, 14.05], [3.56, 4.115, 12.092], [3.167, 6.335, 10.691], [1.306, 0.767, 5.64], [0.179, 10.134, 5.934], [4.362, 9.972, 10.406], [0.671, 2.4, 7.613], [1.545, 9.016, 12.627], [3.73, 6.478, 6.463], [7.495, 7.1, 5.437], [4.71, 0.832, 9.586], [7.357, 3.101, 6.078], [5.049, 5.481, 20.174], [10.147, 2.24, 20.207], [7.479, 7.175, 23.401], [1.648, 3.572, 19.8], [0.861, 3.86, 17.997], [8.626, 1.926, 23.828], [4.885, 1.672, 20.169], [8.953, 3.677, 22.016], [3.643, 8.722, 15.592], [10.299, 8.938, 20.174], [3.376, 5.422, 23.826], [0.979, 3.673, 21.823], [0.94, 8.925, 23.781], [1.247, 7.595, 19.819], [5.036, 9.104, 17.226], [8.628, 8.924, 23.829], [5.708, 3.631, 19.508], [6.227, 3.678, 21.816], [1.758, 9.026, 16.501], [3.359, 0.151, 19.65], [0.696, 5.62, 16.854], [7.479, 3.676, 23.402], [3.382, 8.929, 23.825], [6.186, 8.927, 23.77], [4.818, 8.928, 22.295], [6.171, 8.999, 15.535], [10.07, 8.926, 22.306], [3.381, 1.926, 23.824], [4.639, 7.26, 18.007], [3.698, 3.676, 22.008], [7.907, 9.501, 12.198], [7.072, 8.046, 17.689], [3.251, 9.977, 17.762], [3.702, 7.176, 22.016], [2.197, 5.7, 19.692], [4.818, 1.928, 22.295], [7.482, 0.174, 23.402], [0.937, 1.927, 23.783], [10.07, 1.927, 22.308], [2.232, 3.674, 23.405], [6.643, 0.44, 19.664], [9.259, 5.054, 17.287], [8.951, 7.179, 22.01], [6.181, 5.426, 23.773], [2.232, 7.176, 23.406], [6.228, 7.174, 21.814], [0.98, 7.178, 21.822], [1.047, 7.434, 17.81], [3.701, 0.178, 22.008], [1.936, 1.468, 19.505], [9.515, 1.948, 17.763], [2.236, 0.175, 23.407], [0.582, 10.291, 17.503], [3.686, 5.505, 18.349], [3.569, 3.587, 19.092], [1.603, 10.368, 15.036], [7.338, 2.404, 19.428], [0.934, 5.43, 23.774], [2.608, 8.904, 20.146], [8.624, 5.428, 23.825], [4.815, 5.425, 22.297], [7.298, 4.894, 16.784], [6.186, 1.928, 23.769], [5.333, 9.237, 19.927], [10.171, 5.045, 20.141], [9.154, 3.677, 18.993], [5.884, 0.353, 17.8], [8.954, 0.176, 22.016], [0.98, 0.175, 21.826], [6.229, 0.175, 21.816], [10.209, 0.441, 19.13], [10.066, 5.429, 22.301], [0.562, 5.384, 11.065], [3.209, 10.031, 13.689], [9.945, 1.501, 13.952], [7.417, 4.925, 19.025], [9.872, 9.259, 13.697], [7.81, 0.939, 16.334], [7.102, 7.014, 11.704], [6.421, 7.113, 19.547], [5.409, 4.537, 17.592], [8.773, 8.826, 15.715], [3.315, 1.608, 13.078], [10.269, 6.634, 12.973], [0.762, 2.022, 16.036], [4.462, 6.445, 15.159], [2.734, 5.456, 16.64], [1.038, 7.416, 15.24], [8.35, 10.297, 19.072]]}, "structure_after_r2SCAN": {"cell_angstrom": [10.5, 10.5, 29.0], "elements": "O O O O Si O Si O O O O O Si O O Si Si Si O Si Si O O O Si O Si O O Si O O O Si O O O O O Si Si O O Si O O O O O Si Si O O O O O O Si Si O Si O O O Si Si O O Si O O Si O O Hf Hf O O O O O O O O O Hf Hf O Hf O Hf Hf Hf Hf O O Hf O Hf O O O O O O O O Hf Hf O Hf Hf Hf O O O Hf O O O O O O Hf O Hf O O O O O O Hf Hf O O O Hf O O O O Hf Hf Sr Y O O Sr Sr Sr Y O O O O Sr Sr O O O", "tags": "10110000110111101011100100001110110111110001000101110100000011100101001011211212112221121211122221221211121222221122222121121111121221211112221211111111111111111", "positions_angstrom": [[4.216, 8.672, 9.514], [8.443, 6.073, 7.712], [7.152, 6.967, 15.361], [5.325, 10.057, 11.697], [9.724, 2.888, 8.194], [2.887, 0.908, 7.898], [4.263, 3.494, 6.866], [10.034, 6.24, 5.702], [0.776, 9.081, 10.038], [0.392, 0.738, 11.589], [4.219, 4.968, 6.199], [8.928, 6.214, 10.331], [3.502, 1.841, 9.128], [5.742, 6.534, 9.883], [2.367, 6.271, 13.17], [7.697, 0.242, 5.724], [2.774, 2.838, 11.971], [8.454, 5.959, 6.079], [7.19, 1.52, 11.096], [3.602, 5.898, 12.129], [7.469, 8.509, 15.924], [3.634, 6.554, 8.061], [2.22, 6.694, 5.897], [1.194, 3.153, 12.384], [1.938, 1.7, 6.812], [7.77, 4.581, 5.489], [6.352, 8.117, 5.983], [4.83, 7.526, 5.839], [7.661, 3.966, 9.73], [6.928, 10.405, 11.265], [9.287, 2.986, 11.651], [3.028, 2.708, 6.11], [8.921, 8.812, 8.869], [8.607, 5.248, 9.132], [8.655, 2.882, 7.006], [9.16, 1.879, 9.332], [0.639, 5.231, 14.904], [4.945, 6.456, 12.764], [2.641, 2.367, 10.401], [8.235, 2.595, 10.47], [7.491, 9.409, 8.366], [9.236, 10.458, 5.28], [0.541, 7.594, 7.797], [1.382, 9.967, 11.25], [6.641, 9.567, 5.251], [3.904, 3.24, 8.458], [10.012, 4.357, 8.828], [6.773, 9.802, 9.744], [6.643, 8.289, 7.566], [4.304, 7.018, 9.493], [10.418, 2.098, 12.464], [2.899, 10.381, 10.897], [7.672, 0.173, 7.358], [7.454, 3.7, 15.847], [0.144, 10.117, 7.565], [0.609, 8.67, 5.396], [5.844, 3.1, 6.695], [0.024, 8.908, 8.645], [0.727, 7.261, 6.197], [7.322, 1.73, 5.171], [0.92, 6.551, 13.97], [3.515, 4.279, 11.975], [3.176, 6.51, 10.654], [1.306, 0.767, 5.64], [0.179, 10.134, 5.934], [4.382, 10.031, 10.326], [0.671, 2.4, 7.613], [1.639, 9.145, 12.588], [3.73, 6.478, 6.463], [7.495, 7.1, 5.437], [4.75, 0.909, 9.55], [7.357, 3.101, 6.078], [5.147, 5.939, 20.052], [10.26, 2.697, 20.077], [7.602, 7.645, 23.275], [1.73, 4.008, 19.68], [0.93, 4.277, 17.887], [8.75, 2.395, 23.703], [4.994, 2.133, 20.046], [9.076, 4.146, 21.89], [3.7, 9.016, 15.499], [10.417, 9.413, 20.045], [3.499, 5.891, 23.7], [1.102, 4.142, 21.697], [1.063, 9.394, 23.655], [1.348, 8.054, 19.7], [5.094, 9.516, 17.086], [8.751, 9.393, 23.703], [5.803, 4.083, 19.382], [6.35, 4.147, 21.69], [1.82, 9.417, 16.409], [3.473, 0.605, 19.499], [0.771, 6.025, 16.757], [7.602, 4.145, 23.276], [3.505, 9.398, 23.699], [6.309, 9.396, 23.644], [4.941, 9.397, 22.17], [6.244, 9.483, 15.392], [10.193, 9.395, 22.181], [3.504, 2.395, 23.699], [4.655, 7.733, 17.952], [3.821, 4.145, 21.882], [7.898, 9.551, 12.162], [7.079, 8.443, 17.522], [3.315, 10.402, 17.61], [3.826, 7.646, 21.89], [2.273, 6.147, 19.588], [4.941, 2.397, 22.169], [7.605, 0.644, 23.276], [1.06, 2.396, 23.658], [10.193, 2.396, 22.182], [2.355, 4.144, 23.28], [6.736, 0.881, 19.54], [9.333, 5.511, 17.164], [9.074, 7.648, 21.885], [6.305, 5.896, 23.647], [2.355, 7.645, 23.28], [6.352, 7.644, 21.688], [1.104, 7.648, 21.696], [1.117, 7.858, 17.696], [3.825, 0.648, 21.883], [2.04, 1.905, 19.349], [9.613, 2.379, 17.639], [2.36, 0.645, 23.281], [0.673, 10.719, 17.384], [3.765, 5.953, 18.262], [3.671, 4.036, 18.986], [1.676, 10.678, 14.892], [7.424, 2.843, 19.279], [1.057, 5.899, 23.648], [2.698, 9.374, 20.014], [8.747, 5.898, 23.699], [4.938, 5.895, 22.172], [7.381, 5.36, 16.655], [6.309, 2.398, 23.643], [5.424, 9.684, 19.838], [10.269, 5.484, 20.007], [9.241, 4.121, 18.856], [5.916, 0.769, 17.706], [9.078, 0.645, 21.89], [1.103, 0.644, 21.7], [6.352, 0.644, 21.69], [10.308, 0.886, 19.007], [10.189, 5.898, 22.175], [0.605, 5.558, 11.018], [3.297, 10.23, 13.599], [9.931, 1.666, 13.908], [7.495, 5.36, 18.883], [9.925, 9.473, 13.621], [7.889, 1.365, 16.23], [7.157, 7.072, 11.728], [6.48, 7.576, 19.434], [5.485, 5.044, 17.442], [8.845, 9.224, 15.642], [3.404, 1.79, 12.979], [10.295, 6.858, 12.885], [0.836, 2.392, 15.898], [4.509, 6.727, 15.089], [2.804, 5.85, 16.557], [1.071, 7.713, 15.13], [8.435, 10.745, 18.916]]}, "run_times": ["melt and quench of 2 cells with the learned potential PET-MAD, 64 runs (161 atoms): 2,506 to 7,075 s each on 4 vCPUs (AMD EPYC, Intel Xeon).", "r²SCAN relaxation, 128 runs (161 atoms): 135 to 1,122 s each on 16 vCPUs (AMD EPYC, Intel Xeon).", "HSE06 single point, 4 runs (161 atoms): 545 to 1,214 s each on 16 vCPUs (AMD EPYC, Intel Xeon)."]}